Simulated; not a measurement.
{"formula": "Au2SnTe3", "space_group": "Imm2", "property": "Mössbauer parameters", "of": {"nucleus": "197Au"}, "method": {"name": "r²SCAN+rVV10", "program": "dft", "known_error": "Those of linear gold(I) were 11 to 38% too small, and those of square-planar gold(III) up to 1.9 mm/s off, most of all where the measured one is near zero."}, "notes": ["Spin–orbit coupling is left out, which can move the gradients at and beside Au, Sn and Te. In our tests it moved some heavy elements' by next to nothing, and Bi's in Bi₂Se₃ by over half.", "Where the asymmetry is near 1, the signs and Vzz's axis say little."], "structure": {"cell": {"a": 4.593, "b": 13.388, "c": 6.247}, "sites": [["Au", "4d", 0, 0.3335, 0], ["Sn", "2a", 0, 0, 0.0354], ["Te", "2b", 0, 0.5, 0.257], ["Te", "4d", 0, 0.1751, 0.2783]], "relaxed_in": "r²SCAN+rVV10", "starting_structure": "a guess, made by putting other elements into a structure that a learned potential had relaxed, and scaling its cell"}, "values": {"sites": {"Au": {"isomer_shift_mm_per_s": null, "quadrupole_splitting_mm_per_s": -0.79, "Vzz_1e21_V_per_m2": -6.7, "asymmetry": 0.84, "Vzz_axis": "along a"}}}, "ground_state": {"method": "r²SCAN+rVV10", "program": "dft", "energy_above_hull_meV_per_atom": 109, "magnetic_order": "none"}, "notes_on_the_results": {"notes": ["The parameters are for atoms at rest. Velocities are for the γ ray of 77.3 keV. The splitting has the sign of eQVzz, for the ground level's tabulated quadrupole moment Q of +547 mb (Stone, IAEA, INDC(NDS)-0833, 2021).", "At Au the isomer shift comes out as −0.02 mm/s.", "By Löwdin's projections in the DFT code, Au's d orbitals hold 9.77 electrons, and dxy + dx²−y² − (dxz + dyz)/2 − dz² is +0.02, with z along the axis of Vzz. These counts move charge from anions to cations, so they compare only between sites with like neighbours, and to about 0.03 electron. A positive imbalance makes Vzz more positive, but uneven p orbitals, which aren't counted, often outweigh it.", "The isomer shift is against a source in Pt, from the density at the nucleus by a straight line that is fitted to the measured shifts of 12 sites. It misses those by nearly a fifth of their range, so the shift isn't given as a value."]}, "run_times": {"this_property": ["r²SCAN+rVV10 single point with electric field gradients (6 atoms, 1,944 k-points): 2.4 min on 4 vCPUs (Intel Xeon).", "r²SCAN+rVV10 single point with electric field gradients on a coarser k-mesh as a check (6 atoms, 1,024 k-points): 53 s on 4 vCPUs (Intel Xeon).", "r²SCAN+rVV10 single point (6 atoms, 480 k-points): 55 s on 4 vCPUs (AMD EPYC).", "Together these used 17 vCPU-minutes."]}}